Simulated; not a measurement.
{"material": "amorphous Si₅₃Ca₄₇ oxide", "family": "silicate glasses and oxynitrides", "design": {"base": "Si", "second": "Ca", "second_percent": 47, "third": null, "third_percent": 0, "fourth": null, "fourth_percent": 0, "nitrogen": 0}, "nominal_atomic_percent": {"Ca": 18.58, "O": 60.47, "Si": 20.95}, "method": "One cell of this glass, which learned potentials quenched from the melt and DFT then relaxed. One cell's values scatter about the glass's. Springs kept the hot anions from pairing. So fast a quench leaves more disorder than a real glass has, and the composition may really crystallise or unmix. VASP then calculated the cells in r²SCAN+rVV10 at one k-point, without spin. A cell counts as relaxed if no force is over 0.15 eV/Å. A learned potential proposes how the ions follow a strain or a field, and directions in which it slides are pinned. That can leave one cell's modulus a fifth too high. The moduli are Voigt's averages, an upper bound. Neighbours are counted within 1.32 times the cation's usual distance to its three nearest anions, and their means are over the cations. The mean bond length averages each kind of bond's median. The formation energy is from the elements' crystals and molecules, whose runs had their own cutoff and k-meshes, with no correction. The electrons' responses are plain r²SCAN's. The spectrum is of independent electrons on a finer mesh, with the empty bands raised by HSE06's shift. Tauc's line is fitted where α is 30,000 to 200,000 per cm, and no gap is given where it ends well below the cells' lowest transitions. The index is at 633 nm, from ε∞ in a finite field, with that spectrum's dispersion.", "check_against_measurements": {"summary": "Against measurements on dense films and bulk glasses of oxides and oxynitrides, this method's mean error, and its root-mean-square error in a change, were: density 1% low and 5% (45 cases); Young's modulus 18% low and 21% (29 cases); index 1% high and 3% (34 cases); dielectric constant κ 3% low and 37% (76 cases); Tauc gap 13% low and 23% (31 cases, and 1 with no value). Over amorphous materials of all sorts, they were 1% high and 2% for 50 bond lengths, and 1% high and 13% for 53 coordination numbers. No formation energy or thermal conductivity was compared.", "properties": {"density": {"bar": "met", "least_change_taken_as_resolved": "12%"}, "Young's modulus": {"bar": "missed, with an error in a change of 21% (23% among films), against a bar of 11% and 64% for predicting no change", "least_change_taken_as_resolved": "26%"}, "refractive index": {"bar": "missed, with an error in a change of 4.1% among films, against a bar of 3.5% and 19% for predicting no change", "least_change_taken_as_resolved": "7%"}, "dielectric constant κ": {"bar": "missed, with an error in a change of 37% (45% among films), against a bar of 15% and 90% for predicting no change", "least_change_taken_as_resolved": "57%"}, "Tauc gap": {"bar": "missed, with an error in a change of 23%, against a bar of 9% and 39% for predicting no change", "least_change_taken_as_resolved": "26%"}, "mean bond length": {"bar": "missed, with an error in a change of 2.7% among films, against a bar of 2% and 22% for predicting no change", "least_change_taken_as_resolved": "4%"}, "mean coordination number": {"bar": "missed, with an error in a change of 13% (15% among films), against a bar of 10% and 69% for predicting no change", "least_change_taken_as_resolved": "17%"}}}, "atoms_in_the_cell": {"Ca": 19, "O": 61, "Si": 21}, "density_g_per_cm3": 2.745, "mean_coordination": 4.85, "mean_bond_length_angstrom": 2.037, "formation_energy_ev_per_atom": -3.211, "static_dielectric_constant": 10.004, "refractive_index": 1.621, "tauc_gap_ev": 6.444, "electronic_dielectric_constant": 2.586, "hse06_gap_between_levels_at_gamma_ev": 5.591, "failures": ["It gave no elastic constants. They came out unstable, which this method's noise can cause."], "structure_from_the_learned_potential": {"cubic_cell_side_angstrom": 11.23, "positions_angstrom": {"Ca": [[10.313, 9.746, 0.95], [5.676, 2.026, 2.668], [3.549, 10.406, 8.93], [2.435, 3.142, 0.358], [11.12, 1.302, 3.347], [7.337, 4.796, 4.662], [8.434, 7.938, 9.359], [8.598, 0.585, 7.274], [5.423, 1.947, 10.41], [6.023, 10.03, 0.286], [0.792, 1.193, 6.825], [7.263, 9.409, 3.696], [4.524, 7.296, 6.457], [2.718, 4.572, 3.795], [10.353, 8.552, 6.699], [1.582, 5.355, 8.285], [4.257, 7.826, 3.026], [5.53, 1.709, 5.999], [5.047, 6.842, 9.861]], "O": [[3.888, 8.582, 10.638], [6.521, 4.157, 2.695], [4.336, 5.611, 2.674], [0.309, 0.174, 10.253], [8.117, 4.42, 7.146], [0.053, 10.322, 7.825], [9.817, 5.22, 5.591], [3.132, 0.76, 2.566], [10.513, 4.584, 8.235], [4.049, 0.347, 0.104], [8.146, 10.302, 1.58], [3.018, 0.956, 7.68], [5.604, 5.225, 6.152], [1.835, 5.256, 10.46], [5.947, 5.762, 0.599], [5.288, 8.829, 4.858], [7.394, 2.632, 4.902], [2.159, 9.941, 1.023], [3.924, 5.771, 8.113], [10.941, 5.992, 0.712], [1.864, 7.424, 0.749], [5.97, 10.598, 6.695], [4.596, 9.875, 2.05], [1.807, 4.843, 1.79], [4.284, 3.228, 7.23], [9.359, 0.8, 5.162], [3.932, 2.481, 4.278], [9.519, 0.889, 0.353], [6.846, 7.951, 10.954], [6.539, 7.672, 2.413], [2.935, 6.988, 4.823], [8.706, 1.54, 2.718], [8.498, 6.478, 1.037], [4.666, 3.428, 1.027], [6.088, 4.446, 8.752], [6.833, 0.355, 4.068], [1.578, 9.205, 9.793], [1.683, 3.205, 7.66], [6.836, 1.167, 0.797], [3.665, 9.375, 6.877], [5.854, 10.633, 9.297], [0.967, 6.985, 6.752], [8.53, 3.456, 9.5], [6.908, 2.086, 7.909], [4.121, 0.031, 4.965], [9.26, 8.786, 4.699], [0.051, 3.371, 4.205], [1.637, 1.002, 4.756], [3.471, 2.704, 9.652], [8.096, 9.758, 8.019], [10.967, 2.818, 10.291], [10.833, 10.283, 3.018], [10.227, 9.095, 10.019], [6.005, 8.184, 8.164], [0.712, 1.699, 1.176], [10.296, 7.859, 2.424], [9.721, 5.326, 3.081], [10.136, 1.958, 7.942], [0.603, 8.438, 4.641], [9.258, 6.816, 7.647], [0.773, 5.849, 4.334]], "Si": [[10.738, 4.826, 4.288], [6.47, 9.745, 8.082], [4.674, 9.988, 5.805], [9.882, 6.374, 1.847], [4.959, 4.683, 7.515], [0.162, 10.007, 9.389], [3.481, 10.86, 1.436], [1.388, 7.105, 5.213], [9.479, 5.324, 7.178], [5.33, 4.728, 1.773], [7.404, 3.545, 8.321], [1.35, 5.841, 0.631], [11.011, 1.432, 11.163], [10.537, 8.9, 3.733], [8.121, 1.322, 4.286], [8.247, 0.682, 1.38], [10.083, 3.153, 8.974], [6.96, 7.005, 1.034], [3.107, 1.08, 4.188], [3.046, 2.501, 8.127], [2.387, 8.725, 11.168]]}}, "structure_relaxed_by_dft": {"cubic_cell_side_angstrom": 11.207, "positions_angstrom": {"Ca": [[10.277, 9.726, 0.936], [5.636, 2.0, 2.636], [3.522, 10.384, 8.908], [2.457, 3.102, 0.367], [11.091, 1.297, 3.344], [7.314, 4.776, 4.65], [8.392, 7.938, 9.33], [8.558, 0.608, 7.238], [5.433, 1.884, 10.328], [5.995, 10.004, 0.281], [0.783, 1.196, 6.803], [7.235, 9.401, 3.675], [4.519, 7.3, 6.452], [2.73, 4.559, 3.803], [10.333, 8.552, 6.683], [1.578, 5.36, 8.284], [4.257, 7.802, 3.03], [5.512, 1.719, 5.988], [5.034, 6.811, 9.849]], "O": [[3.889, 8.564, 10.627], [6.503, 4.121, 2.698], [4.324, 5.597, 2.657], [0.321, 0.172, 10.232], [8.101, 4.411, 7.138], [0.086, 10.302, 7.801], [9.794, 5.216, 5.574], [3.137, 0.778, 2.554], [10.495, 4.583, 8.22], [4.025, 0.335, 0.094], [8.126, 10.279, 1.574], [3.02, 0.957, 7.646], [5.599, 5.23, 6.134], [1.89, 5.243, 10.448], [5.948, 5.734, 0.595], [5.286, 8.818, 4.853], [7.397, 2.62, 4.939], [2.144, 9.912, 1.039], [3.903, 5.775, 8.087], [10.941, 5.965, 0.691], [1.884, 7.391, 0.788], [5.952, 10.6, 6.684], [4.587, 9.853, 2.054], [1.802, 4.795, 1.8], [4.274, 3.236, 7.206], [9.35, 0.781, 5.136], [3.918, 2.491, 4.279], [9.498, 0.884, 0.341], [6.825, 7.937, 10.941], [6.533, 7.63, 2.425], [2.94, 6.978, 4.826], [8.681, 1.551, 2.705], [8.495, 6.454, 1.023], [4.656, 3.405, 1.022], [6.072, 4.475, 8.739], [6.805, 0.366, 4.043], [1.566, 9.159, 9.793], [1.673, 3.207, 7.644], [6.81, 1.161, 0.783], [3.646, 9.37, 6.862], [5.826, 10.64, 9.282], [0.953, 6.968, 6.745], [8.515, 3.467, 9.501], [6.865, 2.095, 7.932], [4.118, 0.044, 4.942], [9.232, 8.771, 4.681], [0.065, 3.352, 4.228], [1.624, 0.986, 4.74], [3.479, 2.695, 9.629], [8.077, 9.765, 8.005], [10.961, 2.817, 10.277], [10.804, 10.265, 2.993], [10.19, 9.084, 9.981], [5.985, 8.187, 8.156], [0.719, 1.679, 1.189], [10.287, 7.831, 2.414], [9.716, 5.297, 3.062], [10.103, 1.953, 7.938], [0.603, 8.431, 4.631], [9.229, 6.819, 7.623], [0.778, 5.844, 4.317]], "Si": [[10.726, 4.813, 4.281], [6.449, 9.75, 8.07], [4.661, 9.983, 5.79], [9.881, 6.346, 1.829], [4.946, 4.69, 7.497], [0.167, 9.985, 9.367], [3.465, 10.837, 1.436], [1.386, 7.097, 5.206], [9.46, 5.323, 7.16], [5.321, 4.703, 1.766], [7.384, 3.555, 8.325], [1.373, 5.808, 0.641], [10.998, 1.427, 11.147], [10.513, 8.88, 3.716], [8.104, 1.321, 4.274], [8.224, 0.685, 1.368], [10.065, 3.156, 8.968], [6.956, 6.978, 1.036], [3.095, 1.087, 4.178], [3.042, 2.502, 8.105], [2.385, 8.69, 11.167]]}}, "run_times": ["melt and quench on the learned potential PET-MAD-S 1.6 (with VASP's single points, to correct its pressure), 6 runs (99 to 101 atoms): 5,207 to 7,262 s each on 4 vCPUs (AMD EPYC).", "r²SCAN+rVV10 relaxation in VASP, 6 runs (99 to 101 atoms): 262 to 1,093 s each on 16 vCPUs (AMD EPYC).", "r²SCAN response to a field in VASP, 4 runs (99 to 101 atoms): 1,395 to 2,798 s each on 16 vCPUs (AMD EPYC).", "r²SCAN+rVV10 force constants in VASP, 4 runs (99 to 101 atoms): 494 to 782 s each on 16 vCPUs (AMD EPYC, Intel Xeon).", "r²SCAN+rVV10 elastic constants in VASP, 5 runs (99 to 101 atoms): 779 to 1,155 s each on 16 vCPUs (AMD EPYC).", "HSE06 levels in VASP, 4 runs (99 to 101 atoms): 169 to 306 s each on 16 vCPUs (AMD EPYC).", "r²SCAN optical spectrum in VASP, 4 runs (99 to 101 atoms): 481 to 893 s each on 16 vCPUs (AMD EPYC, Intel Xeon).", "r²SCAN+rVV10 elastic constants in VASP, with no result: 1,028 s on 16 vCPUs (AMD EPYC)."]}